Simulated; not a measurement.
{"formula": "PbS", "space_group": "Fm-3m", "property": "an insulator's quasiparticle gap, as photoemission measures it", "method": {"name": "G₀W₀, starting from the crystal as relaxed in r²SCAN+rVV10", "program": "dft", "settings": {"start": "r²SCAN"}, "as_run": ["G₀W₀ from r²SCAN, by the DFT code, on the structure that r²SCAN+rVV10 relaxed in the DFT code, with the screening's full dependence on frequency and without spin–orbit coupling or phonons."], "by_quantity": ["band gap, least direct gap: G₀W₀ from r²SCAN"], "in_general": "One step of many-body perturbation theory corrects a starting functional's band edges for screened exchange and correlation. Excitons, phonons and spin–orbit coupling, which usually lower absorption edges, are left out. Started from r²SCAN it averaged 0.1 eV above 24 simple solids' measured gaps, and started from HSE06 0.3, scattering by 0.2. From r²SCAN, shallow filled d levels left gaps too narrow, by 1.4 eV in CuCl and 0.5 in ZnO, probably partly because our basis is incomplete. The DFT code calculates the quasiparticle levels. Our own scripts extrapolate them in plane waves and k-points, interpolate the corrections onto the crystal's denser bands, and for heavy atoms may estimate spin–orbit coupling from its effect in r²SCAN."}, "notes": ["G₀W₀ from r²SCAN, by the DFT code, on the structure that r²SCAN+rVV10 relaxed in the DFT code, with the screening's full dependence on frequency and without spin–orbit coupling or phonons."], "values": {"band_gap_by_G₀W₀_from_r²SCAN_in_eV": 0.92, "least_direct_gap_by_G₀W₀_from_r²SCAN_in_eV": 0.92, "excess_of_the_least_direct_gap_over_the_band_gap_by_G₀W₀_from_r²SCAN_in_eV": 0}, "structure": {"cell": {"a": 5.941}, "sites": [["Pb", "4a", 0, 0, 0], ["S", "4b", 0.5, 0.5, 0.5]], "relaxed_in": "r²SCAN+rVV10", "starting_structure": "a measured one from the Crystallography Open Database"}, "notes_on_the_results": {"notes": ["Band gap by G₀W₀: 0.92 eV, direct, at L.", "In r²SCAN without rVV10, G₀W₀'s two edge states lie 0.63 eV apart. With bare exact exchange in place of r²SCAN's exchange and correlation they would lie 4.7 eV apart, so screening takes back 3.8 eV. The quasiparticles' weights Z are 0.77 at the top and 0.79 at the bottom.", "Convergence: 512 k-points, with the screening and the empty bands cut off at 100 eV, give an unconverged 0.69 eV. Extrapolating the mesh, from 128 and 512 points, changes that by +0.02 eV. Extrapolating the basis, by runs with harder PAW files and cutoffs of up to 600 eV on a coarser mesh, changes it by +0.21 eV. The numerical error is about ±0.06 eV, mostly from the basis.", "Spin–orbit coupling narrows r²SCAN's gap by 0.50 eV, and with its effect on each edge G₀W₀ would give about 0.42 eV."], "on_the_method": {"caveats": ["The numerical error is about ±0.06 eV, mostly from the basis."], "uncertainty_of_the_calculation": {"band gap": "0.06 eV"}}}, "run_times": {"this_calculation": ["G₀W₀@r²SCAN quasiparticle energies with their ground state, 6 runs (2 atoms): from 2 s (2×2×2 k-mesh, 129 bands, 100 eV screening cutoff) to 2.7 min (2×2×2 k-mesh, 1,764 bands, 600 eV screening cutoff) on 4 vCPUs (Intel Xeon), summing to 5.8 min.", "r²SCAN+rVV10 single point with band energies (2 atoms, 432 k-points, bands at 25 k-points): 2 s on 4 vCPUs (Intel Xeon).", "r²SCAN single point, 2 runs (2 atoms): 1 s (9×9×9 k-mesh) and 2 s (6×6×6 k-mesh) on 4 vCPUs (Intel Xeon).", "r²SCAN single point with band energies, 3 runs (2 atoms): from 1 s (432 k-points, bands at 12 k-points) to 6 s (7×7×7 k-mesh, bands at 6 k-points) on 4 vCPUs (Intel Xeon), summing to 12 s.", "r²SCAN+SOC single point with band energies, 2 runs (2 atoms, 7×7×7 k-mesh): 4 s (bands at 6 k-points) and 17 s (with a search for the band edges over many further k-points) on 4 vCPUs (Intel Xeon).", "Together these used 26 vCPU-minutes."]}}